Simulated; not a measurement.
{"material": "P-3m1 Ag₂F(01-11) on Fm-3m Ni(100)", "family": "joints between two conductors", "design": {"substrate": "Ni", "film": "Ag2F", "fit": 1}, "method": "One abrupt interface between two stoichiometric slabs in vacuum, at 0 K, with the film strained to the substrate. Indices are on the axes of each space group's standard setting. Each crystal was relaxed beforehand in r²SCAN+rVV10 in VASP. The learned potential PET-MAD ranked its faces and endings, and with D3 chose the arrangement, and but for magnetic metals and some other magnets set the film's thinning and inner displacements and each slab's far face, which DFT holds as they are. r²SCAN+rVV10 in our DFT code (PAW, 480 eV, dipole correction) relaxed up to 6 Å on each side of the interface, and the same atoms of each slab alone, for up to three pairs of endings. The values are those of the pair with the highest work of separation less the cost of its two cuts, which is the potential's less what the bare slabs gain in DFT.", "check_against_measurements": {"summary": "The works were compared with published values for 30 pairs. The 6 pairs of solid elements, whose values rest on estimated surface energies, were 0.27 J/m² off (root mean square), but the 24 of a metal on a carbide, nitride or boride, mostly measured as liquid drops and then raised by 28% (the median by which the solid metals' calculated surface energies exceed their liquids' measured surface tensions), were 1.3 J/m² too high on average, and their differences hardly beat predicting none (1.15 against 1.26 J/m²). The work functions of 41 faces, nearly all of elements, were 0.31 eV off, and 0.11 eV too low on average. Works between other compounds, and the distance, are unchecked. About a fifth of the library was added after this comparison: most of its magnets, ordered alloys and semimetals, every crystal of over 24 atoms, and those with Pr, Nd or a noble gas.", "properties": {"work of separation": {"bar": "missed, with an error in a change of 1.18 J/m², against a bar of 0.45 and 1.44 for predicting no change", "least_change_taken_as_resolved": "1.45 J/m²"}, "contact potential": {"bar": "missed, with an error in a change of 0.41 eV, against a bar of 0.30 and 0.82 for predicting no change", "least_change_taken_as_resolved": "0.45 eV"}}}, "warnings": ["Nothing tests how far the two crystals would react in time, or whether this interface could be grown. Other faces, endings or oxygen contents can give very different values."], "substrate": {"formula": "Ni", "space_group": "Fm-3m", "lattice_lengths_A": [3.469, 3.469, 3.469], "face": "(100)", "cells_in_the_ending": 1, "outer_planes_before_relaxing": "Ni, Ni at 1.7 Å", "bare_work_function_eV": 5.05}, "film": {"formula": "Ag2F", "space_group": "P-3m1", "lattice_lengths_A": [2.97, 2.97, 5.714], "face": "(01-11)", "cells_in_the_ending": 1, "outer_planes_before_relaxing": "Ag₂F, Ag₂F at 2.4 Å", "on_the_relaxed_bare_face": "each element's outermost atom lies at a depth of 0.0 Å for F and 0.3 Å for Ag", "note": "The lattice lengths are the unstrained crystal's, and the bare levels the strained film's.", "bare_work_function_eV": 4.81}, "fit": "3 cells of Ag₂F(01-11) on 9 of Ni(100), with [1-101] along [011], in 54.2 Å² and 108 atoms; the film is strained by +1.4% and −4.3% in the plane and +2.7% along its normal", "values": {"work_of_separation_J_per_m2": 2.28, "shortest_distance_across_A": 2.03, "contact_potential_eV": -0.24}, "standard_errors": {}, "definitions": {"work_of_separation_J_per_m2": "The energy to part the interface into two relaxed slabs, with the film still strained.", "shortest_distance_across_A": "The shortest distance between an atom of the substrate and one of the film.", "contact_potential_eV": "The film's work function less the substrate's, on the bare faces that join."}, "search": ["the learned potential PET-MAD, with D3's dispersion, relaxed 32 placings, and has a work of separation of 2.37 J/m² for this one", "Ag₂F ends, before relaxing and in one cell of its face, in Ag₂F, Ag₂F at 2.4 Å", "in the search, ferromagnetic Ni kept its bulk's structure throughout"], "other_endings": [], "bonding": "shortest distance across 2.03 Å (F–Ni, the film's atom first); contacts within 1.17 times their covalent radii and 0.7 Å of both atoms' shortest: F–Ni 3.7 per nm² at 2.03–2.05 Å, Ag–Ni 36.9 per nm² at 2.62–3.02 Å", "structure": {"cell_A": [[-7.359, 0.0, 0.0], [-2.453, -7.359, 0.0], [0.0, 0.0, 35.84]], "symbols": "Ni Ni Ni Ni Ni Ni Ni Ni Ni Ni Ni Ni Ni Ni Ni Ni Ni Ni Ni Ni Ni Ni Ni Ni Ni Ni Ni Ni Ni Ni Ni Ni Ni Ni Ni Ni Ni Ni Ni Ni Ni Ni Ni Ni Ni Ni Ni Ni Ni Ni Ni Ni Ni Ni Ni Ni Ni Ni Ni Ni Ni Ni Ni Ag F Ag Ag F Ag Ag F Ag Ag F Ag Ag F Ag Ag F Ag Ag F Ag Ag F Ag Ag F Ag Ag F Ag Ag F Ag Ag F Ag Ag F Ag Ag F Ag Ag F Ag", "substrate_atoms": 63, "positions_from_the_learned_potential_A": [[-7.36, -4.91, 6.66], [-6.13, -3.68, 8.39], [-7.36, -4.91, 10.13], [-6.13, -3.68, 11.86], [-7.36, -4.91, 13.6], [-6.13, -3.68, 15.33], [-7.36, -4.91, 17.06], [-7.36, -2.45, 6.66], [-6.13, -1.23, 8.39], [-7.36, -2.45, 10.13], [-6.13, -1.23, 11.86], [-7.36, -2.45, 13.6], [-6.13, -1.23, 15.33], [-7.36, -2.45, 17.06], [-4.91, -4.91, 6.66], [-3.68, -3.68, 8.39], [-4.91, -4.91, 10.13], [-3.68, -3.68, 11.86], [-4.91, -4.91, 13.6], [-3.68, -3.68, 15.33], [-4.91, -4.91, 17.06], [-4.91, -2.45, 6.66], [-3.68, -1.23, 8.39], [-4.91, -2.45, 10.13], [-3.68, -1.23, 11.86], [-4.91, -2.45, 13.6], [-3.68, -1.23, 15.33], [-4.91, -2.45, 17.06], [-4.91, -0.0, 6.66], [-6.13, -6.13, 8.39], [-4.91, -0.0, 10.13], [-6.13, -6.13, 11.86], [-4.91, -0.0, 13.6], [-6.13, -6.13, 15.33], [-4.91, -0.0, 17.06], [-2.45, -4.91, 6.66], [-1.23, -3.68, 8.39], [-2.45, -4.91, 10.13], [-1.23, -3.68, 11.86], [-2.45, -4.91, 13.6], [-1.23, -3.68, 15.33], [-2.45, -4.91, 17.06], [-2.45, -2.45, 6.66], [-1.23, -1.23, 8.39], [-2.45, -2.45, 10.13], [-1.23, -1.23, 11.86], [-2.45, -2.45, 13.6], [-1.23, -1.23, 15.33], [-2.45, -2.45, 17.06], [-2.45, -0.0, 6.66], [-3.68, -6.13, 8.39], [-2.45, -0.0, 10.13], [-3.68, -6.13, 11.86], [-2.45, -0.0, 13.6], [-3.68, -6.13, 15.33], [-2.45, -0.0, 17.06], [0.0, 0.0, 6.66], [-8.59, -6.13, 8.39], [0.0, 0.0, 10.13], [-8.59, -6.13, 11.86], [0.0, 0.0, 13.6], [-8.59, -6.13, 15.33], [0.0, 0.0, 17.06], [-6.23, -0.68, 28.9], [-3.93, -0.76, 29.18], [-5.72, -5.74, 28.86], [-4.73, -1.45, 26.51], [-6.51, -6.48, 26.49], [-4.19, -6.5, 26.48], [-7.23, -7.04, 24.12], [-4.9, -7.16, 24.1], [-4.21, -4.81, 24.07], [-3.11, -0.39, 21.71], [-4.95, -5.34, 21.71], [-5.84, -0.58, 21.69], [-5.76, -6.08, 19.27], [-4.9, -3.72, 18.72], [-4.01, -1.31, 19.22], [-2.96, -5.59, 28.9], [-8.02, -5.66, 29.18], [-7.36, -3.29, 28.86], [-8.82, -6.35, 26.51], [-8.15, -4.03, 26.49], [-5.82, -4.05, 26.48], [-8.86, -4.59, 24.12], [-6.54, -4.7, 24.1], [-5.84, -2.36, 24.07], [-7.26, -5.36, 21.7], [-6.52, -3.02, 21.7], [-2.61, -5.49, 21.69], [-7.22, -3.62, 19.41], [-6.36, -1.31, 19.55], [-8.48, -6.19, 19.14], [-4.59, -3.13, 28.9], [-2.29, -3.21, 29.18], [-1.64, -0.84, 28.86], [-3.1, -3.9, 26.51], [-2.42, -1.57, 26.49], [-7.46, -1.59, 26.48], [-3.14, -2.14, 24.12], [-0.81, -2.25, 24.1], [-2.57, -7.27, 24.07], [-1.5, -2.85, 21.77], [-0.81, -0.55, 21.71], [-4.22, -3.01, 21.64], [-1.29, -1.15, 19.16], [-3.45, -6.13, 19.57], [-2.56, -3.73, 19.38]], "relaxed_positions_A": [[-7.36, -4.91, 6.66], [-6.13, -3.68, 8.39], [-7.36, -4.91, 10.13], [-6.13, -3.68, 11.86], [-7.36, -4.91, 13.59], [-6.15, -3.68, 15.36], [-7.35, -4.91, 17.07], [-7.36, -2.45, 6.66], [-6.13, -1.23, 8.39], [-7.36, -2.45, 10.13], [-6.13, -1.23, 11.86], [-7.36, -2.46, 13.59], [-6.13, -1.23, 15.34], [-7.39, -2.44, 17.01], [-4.91, -4.91, 6.66], [-3.68, -3.68, 8.39], [-4.91, -4.91, 10.13], [-3.68, -3.68, 11.86], [-4.9, -4.9, 13.6], [-3.67, -3.67, 15.36], [-4.88, -4.95, 17.06], [-4.91, -2.45, 6.66], [-3.68, -1.23, 8.39], [-4.91, -2.45, 10.13], [-3.68, -1.23, 11.86], [-4.91, -2.46, 13.6], [-3.69, -1.23, 15.33], [-4.93, -2.42, 17.06], [-4.91, 0.0, 6.66], [-6.13, -6.13, 8.39], [-4.91, 0.0, 10.13], [-6.13, -6.13, 11.86], [-4.91, -0.0, 13.59], [-6.13, -6.12, 15.33], [-4.88, 0.01, 17.03], [-2.45, -4.91, 6.66], [-1.23, -3.68, 8.39], [-2.45, -4.91, 10.13], [-1.23, -3.68, 11.86], [-2.45, -4.9, 13.59], [-1.23, -3.68, 15.34], [-2.42, -4.92, 17.0], [-2.45, -2.45, 6.66], [-1.23, -1.23, 8.39], [-2.45, -2.45, 10.13], [-1.23, -1.23, 11.86], [-2.46, -2.45, 13.59], [-1.24, -1.22, 15.32], [-2.46, -2.44, 17.06], [-2.45, 0.0, 6.66], [-3.68, -6.13, 8.39], [-2.45, 0.0, 10.13], [-3.68, -6.13, 11.86], [-2.45, 0.0, 13.59], [-3.68, -6.13, 15.33], [-2.47, -0.01, 17.03], [0.0, 0.0, 6.66], [-8.59, -6.13, 8.39], [0.0, 0.0, 10.13], [-8.59, -6.13, 11.86], [0.0, -0.0, 13.58], [-8.57, -6.14, 15.32], [0.01, 0.01, 16.99], [-6.24, -0.69, 28.89], [-3.94, -0.77, 29.18], [-5.74, -5.75, 28.85], [-4.75, -1.46, 26.51], [-6.53, -6.49, 26.49], [-4.2, -6.51, 26.48], [-7.24, -7.05, 24.12], [-4.91, -7.17, 24.09], [-4.22, -4.82, 24.07], [-3.11, -0.39, 21.73], [-4.96, -5.35, 21.73], [-5.82, -0.58, 21.7], [-5.76, -6.08, 19.27], [-4.9, -3.7, 18.66], [-4.02, -1.31, 19.24], [-2.97, -5.6, 28.89], [-8.03, -5.67, 29.18], [-7.37, -3.3, 28.85], [-8.84, -6.36, 26.51], [-8.16, -4.04, 26.49], [-5.84, -4.06, 26.48], [-8.88, -4.6, 24.12], [-6.55, -4.71, 24.09], [-5.86, -2.37, 24.07], [-7.27, -5.36, 21.71], [-6.52, -3.02, 21.73], [-2.6, -5.49, 21.7], [-7.21, -3.62, 19.4], [-6.37, -1.34, 19.58], [-8.49, -6.2, 19.13], [-4.61, -3.14, 28.89], [-2.31, -3.22, 29.18], [-1.65, -0.85, 28.85], [-3.11, -3.91, 26.51], [-2.44, -1.58, 26.49], [-7.47, -1.6, 26.48], [-3.15, -2.15, 24.12], [-0.83, -2.26, 24.09], [-2.59, -7.28, 24.07], [-1.5, -2.86, 21.78], [-0.81, -0.55, 21.73], [-4.2, -3.0, 21.64], [-1.29, -1.13, 19.12], [-3.46, -6.11, 19.6], [-2.55, -3.73, 19.38]], "largest_force_eV_per_A": 0.03}, "run_times": ["structure search with the learned potential PET-MAD and D3 (108 atoms): 165 s on 16 vCPUs (AMD EPYC).", "r²SCAN+rVV10 relaxation of a slab in our DFT code, 3 runs (45 to 108 atoms): 60 to 2,037 s each on 16 vCPUs (AMD EPYC, Intel Xeon).", "r²SCAN+rVV10 single point of a slab in our DFT code (108 atoms): 547 s on 60 vCPUs (AMD EPYC).", "r²SCAN+rVV10 single point of a slab in our DFT code, 2 runs (45 to 63 atoms): 41 to 61 s each on 16 vCPUs (AMD EPYC, Intel Xeon)."]}